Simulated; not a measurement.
{"formula": "Ca2CrRuO6", "space_group": "P2_1/c", "property": "dielectric response", "method": {"name": "r²SCAN+U (U = 1 eV on Cr) finite displacements for the vibrations and the Born charges, by forces and Berry phases, and HSE06 perturbation theory for the electronic permittivity, at 0 K, in its magnetic order", "program": "dft", "known_error": "In our tests of this method on magnetic insulators in which HSE06 gave a value, most of them with a U, the electronic permittivity was typically 5% from the measured one (12 crystals, whose mean errors reached 10%), and the static one typically 7% (15, many measured at room temperature, whose mean errors reached 21%), but no tested crystal had a moment on a 4d or 5d metal."}, "notes": ["Perturbation theory here doesn't take r²SCAN with spin, so the electronic permittivity is HSE06's, on the same structure.", "The indices and the reflectance, at normal incidence, hold well below the gap and above the vibrations, and the polarisability is by Clausius and Mossotti's relation. A single permittivity is a mean over directions, and the single index and the reflectance follow from the mean electronic permittivity. The principal indices are listed lowest first, and the birefringence is their spread.", "Tensors have x along a and y in the plane of a and b, and a Born tensor is that of the atom at its site's listed position, with a row for each direction of the field. An element's sites are numbered in the structure's order.", "The listed frequencies are harmonic, at Γ and transverse, with each degenerate set given once. Stability away from Γ wasn't calculated.", "The remaining notes are on the crystal's structure and ground state.", "r²SCAN+U can choose the wrong magnetic order, or give one to a crystal that really has none."], "caution": "Some of these results are doubtful; see the notes after them.", "values": {"static_permittivity": 21.9, "electronic_permittivity": 6.32, "ionic_permittivity": 15.5, "refractive_index": 2.51, "principal_refractive_indices": [2.497, 2.516, 2.531], "birefringence": 0.033, "reflectance_below_the_gap": 0.186, "electronic_polarisability_Å3_per_formula_unit": 16.9, "static_permittivity_tensor": [[21.2, 0, 0], [0, 21.9, 0], [0, 0, 22.4]], "electronic_permittivity_tensor": [[6.25, 0, 0.03], [0, 6.41, 0], [0.03, 0, 6.32]], "born_charges_e": [{"site": "Ca", "mean": 2.47, "tensor": [[2.49, 0.15, 0.13], [0.26, 2.48, 0.07], [-0.08, 0.2, 2.45]]}, {"site": "Cr", "mean": 4.18, "tensor": [[4.09, 0.1, -0.05], [0.03, 4.25, 0], [0.02, -0.04, 4.18]]}, {"site": "Ru", "mean": 7.48, "tensor": [[7.43, 0.99, 1.24], [-0.8, 7.54, 0.02], [-1.13, -0.31, 7.48]]}, {"site": "O1", "mean": -2.76, "tensor": [[-3.51, 1.31, -0.42], [1.81, -3.07, 0.31], [-0.1, -0.05, -1.69]]}, {"site": "O2", "mean": -2.77, "tensor": [[-2.9, -1.84, -0.38], [-1.39, -3.75, -0.53], [0, -0.16, -1.68]]}, {"site": "O3", "mean": -2.77, "tensor": [[-1.84, -0.05, 0.08], [0.14, -1.56, 0.07], [0.73, 0.3, -4.92]]}], "infrared_active_frequencies_cm-1": [127, 150, 164, 177, 187, 202, 205, 218, 231, 264, 290, 303, 305, 306, 323, 332, 334, 342, 346, 358, 373, 376, 382, 400, 435, 437, 481, 540, 549, 559, 569, 570, 570], "permittivity_that_each_adds": [0.01, 0.17, 0.1, 0.31, 0.01, 1.05, 0.06, 0.61, 0.57, 0.16, 0.05, 0.28, 0.23, 1.22, 1.35, 0.93, 0.2, 0.32, 0.26, 1.42, 0.01, 1.04, 1.23, 0.74, 0.05, 0.12, 0.11, 0.01, 1.07, 0.0, 1.06, 0.79, 0.0], "other_optical_frequencies_cm-1": [167, 172, 179, 205, 206, 211, 231, 243, 258, 281, 314, 345, 355, 361, 433, 435, 442, 468, 614, 617, 625, 721, 723, 743], "highest_polar_longitudinal_frequency_cm-1": 772}, "structure": {"cell": {"a": 5.335, "b": 5.446, "c": 9.281, "beta": 125.05}, "sites": [["Ca", "4e", 0.2384, 0.0493, 0.7493], ["Cr", "2a", 0, 0, 0], ["Ru", "2d", 0.5, 0, 0.5], ["O", "4e", 0.1632, 0.2055, 0.4578], ["O", "4e", 0.2534, 0.7079, 0.4567], ["O", "4e", 0.3333, 0.0201, 0.2508]], "relaxed_in": "r²SCAN+U (U = 1 eV on Cr)", "starting_structure": "a calculated one from the Alexandria database"}, "ground_state": {"method": "r²SCAN+U", "program": "dft", "energy_above_hull_meV_per_atom": 0, "magnetic_order": "ferrimagnetic"}, "notes_on_the_results": {"notes": ["Of the 15.5 that the ions add to the mean permittivity, 1.42 comes from the vibration at 358 cm⁻¹ (kinetic energy 45% O, 40% Ru and 11% Cr) and 1.35 from that at 323 cm⁻¹ (45% O, 39% Cr and 15% Ru). The lowest vibration that adds 0.1 or more is at 150 cm⁻¹ (55% Ru, 22% O and 18% Ca), and adds 0.17. The polar vibrations' mean frequency, weighted by what each adds and taken over inverse squares, is 308 cm⁻¹.", "The lowest optical vibration's kinetic energy is 35% Ca, 33% Ru and 26% O, and the highest one's 100% O.", "Where the gap without exact exchange is narrow or closed, as it is here, HSE06's electronic permittivity can be far off.", "The structure's symmetry forbids piezoelectricity.", "For comparison, the crystal was relaxed again and calculated wholly in PBEsol, with a U of 2.8 eV on Cr and 3.5 eV on Ru. Its volume there is 1.2% smaller. Its gap on the k-mesh is then 0.72 eV. That gives a mean electronic permittivity of 9.73 and a static one of 25.0, with the lowest vibration at 123 cm⁻¹. That relaxation, and any run in PBEsol with phonons or Berry phases, count in this record's times, but not in its values.", "The remaining notes are on the crystal's structure and ground state.", "The crystal has moments on Ru, which has no U, and in our tests on such compounds the gap in r²SCAN+U was typically a third of HSE06's.", "The ground state leaves out spin–orbit coupling, which is strong on Ru, and can change or remove the moments, and with them the order and any gap."]}, "run_times": {"this_property": ["r²SCAN+U finite-difference Γ-point phonons with their ground state (20 atoms, 96 k-points, spin-polarised): 4.6 min on 16 vCPUs (AMD EPYC).", "r²SCAN+U single point with Berry-phase polarisation, 31 runs (20 atoms, 245 k-points, spin-polarised): 14 s to 3.3 min each on 16 vCPUs, summing to 28 min.", "HSE06 single point (20 atoms, 36 k-points, spin-polarised): 38 s on 16 vCPUs (Intel Xeon).", "HSE06 DFPT permittivity and Born charges with their ground state (20 atoms, 36 k-points, further k-points of its own for the field's response, spin-polarised): 5.8 min on 32 vCPUs (AMD EPYC).", "PBEsol+U single point (20 atoms, 36 k-points, spin-polarised): 7 s on 4 vCPUs (AMD EPYC).", "PBEsol+U single point, 2 runs (20 atoms, spin-polarised): 10 s (192 k-points) and 15 s (200 k-points) on 16 vCPUs (AMD EPYC).", "PBEsol+U relaxation (20 atoms, 90 k-points, spin-polarised, 5 steps): 17 s on 16 vCPUs (Intel Xeon).", "PBEsol+U single point with band energies, 2 runs (20 atoms, 200 k-points, spin-polarised): 16 s (bands at 182 k-points) and 21 s (bands at 41 k-points) on 16 vCPUs (AMD EPYC).", "PBEsol+U DFPT Γ-point phonons, permittivity and Born charges with their ground state (20 atoms, 200 k-points, further k-points of its own for the field's response, spin-polarised): 3.0 min on 16 vCPUs (AMD EPYC).", "Together these used 13 vCPU-hours."]}}